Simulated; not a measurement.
{"formula": "CeTeO5", "space_group": "C2/c", "property": "relaxed structure and formation energy", "method": {"name": "r²SCAN", "program": "dft", "known_error": "On oxides and halides in our tests, it missed measured formation enthalpies by 0.07 eV per atom and volumes by 1% on average."}, "notes": ["A learned potential took the relaxation's first steps, and DFT finished it. No distortion of lower symmetry was looked for, except any that an order of spins or orbitals brings, so the crystal may be unstable against one.", "The values with spin–orbit coupling rest on a further run, with no atom moved. All the others leave it out.", "The hull is built from a list of measured and predicted phases of these elements, in the same method. Most of those were relaxed by a learned potential and then loosely by DFT, which in a few left the potential's cell as it was.", "A label such as O1 counts that element's sites, in the structure's order.", "The formation energy is relative to fcc Ce, trigonal Te and O₂ molecules.", "Our list of phases has no other structure of this formula, so none was compared.", "The gap in r²SCAN is typically 20 to 30% too narrow, by our tests.", "With spin–orbit coupling a gap in r²SCAN is usually too narrow, so it needn't be nearer the real one than the gap without."], "structure": {"cell": {"a": 8.861, "b": 6.521, "c": 7.614, "beta": 115.48}, "sites": [["Ce", "4e", 0, 0.4638, 0.25], ["Te", "4a", 0, 0, 0], ["O", "4e", 0, 0.0787, 0.25], ["O", "8f", 0.01, 0.29, 0.9712], ["O", "8f", 0.2351, 0.0171, 0.6205]], "relaxed_in": "r²SCAN", "before_relaxation": {"source": "a calculated one from the Alexandria database", "space_group": "C2/c", "cell": {"a": 8.939, "b": 6.585, "c": 7.699, "beta": 115.53}, "sites": [["Ce", "4e", 0, 0.4649, 0.25], ["Te", "4a", 0, 0, 0], ["O", "4e", 0, 0.0823, 0.25], ["O", "8f", 0.0092, 0.2913, 0.9712], ["O", "8f", 0.2366, 0.0163, 0.6211]]}}, "values": {"formation_energy_eV_per_atom": -2.148, "energy_above_hull_meV_per_atom": 0, "cohesive_energy_eV_per_atom": 5.07, "band_gap_eV": 1.62, "gap_is_direct": true, "least_direct_gap_eV": 1.62, "density_g_per_cm3": 5.82, "volume_Å3_per_atom": 14.18, "magnetic_order": "none", "formation_energy_with_spin_orbit_eV_per_atom": -2.141, "band_gap_with_spin_orbit_eV": 1.51, "least_direct_gap_with_spin_orbit_eV": 1.51, "dimensions_of_bonding": 3, "is_polar": false, "nearest_neighbours_Å": {"Te–O": 1.88, "Ce–O": 2.12}, "neighbours": {"Ce": "7 O at 2.12 to 2.51 Å [distorted CeO₇ pentagonal bipyramid]", "Te": "6 O (2 at 1.88, 2 at 1.91 and 2 at 1.97 Å) [TeO₆ octahedron, angles 83 to 97°]", "O1": "2 Te at 1.97 Å (150° apart) and 1 Ce at 2.51 Å", "O2": "1 Te at 1.91 Å and 2 Ce at 2.30 and 2.44 Å", "O3": "1 Te at 1.88 Å and 1 Ce at 2.12 Å"}, "shortest_distances_of_other_pairs_Å": {"Ce–Ce": 3.84}, "lowest_mixture_of_other_formulas": [{"formula": "TeO3", "space_group": "R-3c", "share_of_atoms": 0.571, "formation_energy_eV_per_atom": -0.932, "structure_is_from": "the Materials Project"}, {"formula": "CeO2", "space_group": "Fm-3m", "share_of_atoms": 0.429, "formation_energy_eV_per_atom": -3.718, "structure_is_from": "the Materials Project"}], "energy_above_that_mixture_meV_per_atom": -23}, "notes_on_the_results": {"notes": ["Through its 7 O, Ce shares edges with 2 Ce and 2 Te, and corners with 4 Te. Through its 6 O, Te shares edges with 2 Ce, and corners with 4 Ce and 2 Te (Te–O–Te 150°).", "The relaxed crystal is itself among the listed phases, one from Alexandria.", "No moments survive from a start with parallel spins.", "The band gap is direct, at Γ. The conduction bands are as low at the zone-boundary point k = (1, 0, 0), to within 0.01 eV. Here k is in the reciprocal axes of the conventional cell."]}, "run_times": {"relaxation_and_ground_state": ["The learned potential PET-MAD, first guess at the structure, which DFT may not use (14 atoms): 15 s on 4 vCPUs (Intel Xeon).", "r²SCAN single point, 3 runs (14 atoms): from 10 s (32 k-points) to 38 s (216 k-points) on 4 vCPUs (Intel Xeon 6975P-C), summing to 83 s.", "r²SCAN relaxation (14 atoms, 48 k-points, 9 steps): 54 s on 4 vCPUs (Intel Xeon 6975P-C).", "r²SCAN single point with band energies, 2 runs (14 atoms, 48 k-points): 4 s (bands at 10 k-points) and 15 s (bands at 108 k-points) on 16 vCPUs.", "r²SCAN single point with band energies (14 atoms, 48 k-points, bands at 20 k-points): 24 s on 4 vCPUs (Intel Xeon Platinum 8488C).", "r²SCAN+SOC single point with band energies (14 atoms, 32 k-points, bands at 10 k-points): 86 s on 4 vCPUs (Intel Xeon 6975P-C).", "r²SCAN+SOC single point with band energies (14 atoms, 32 k-points, with a search for the band edges over many further k-points): 14 s on one H100 GPU.", "Together these used 23 vCPU-minutes and 14 s of an H100."]}}